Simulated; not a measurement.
{"formula": "MnAuPaO6", "space_group": "P4_2nm", "property": "band gap", "method": {"name": "HSE06, without phonons or spin–orbit coupling", "program": "dft", "known_error": "In our tests on 44 magnetic insulators of 3d metals, HSE06 missed the measured gap, mostly an edge of absorption, by 0.7 eV on average, and was usually too wide."}, "notes": ["Whether the gap is direct is judged in the zone of the magnetic cell, which is twice as large as the crystal's primitive cell and folds its bands.", "Spin–orbit coupling, which is left out, may narrow this gap, as it does those of UO₃'s forms by 0.4 to 1.0 eV (Wei et al., 2025).", "Without it, HSE06's gaps for four of those are 0.3 to 1.3 eV wider than the measured ones.", "HSE06 can hold up moments and open a false gap in a compound that is really a metal, as many with one d electron or a mixed valence are.", "HSE06 with spin–orbit coupling isn't set up here for magnets.", "The remaining notes are on the crystal's structure and ground state.", "Few compounds of Pa have been made, so a missing competing phase is likelier than usual.", "The ground state's band edges weren't searched for again with spin–orbit coupling, so its gap with that may be too wide. The ground state's two gaps alone don't show whether spin–orbit coupling has inverted the bands.", "r²SCAN+U can choose the wrong magnetic order, or give one to a crystal that really has none."], "values": {"band_gap_eV": 1.13, "gap_type": "direct", "least_direct_gap_eV": 1.13, "band_gap_with_spin_orbit_eV": null, "sizes_of_the_largest_moments_within_atomic_spheres_μB": {"Mn": 2.66}}, "structure": {"cell": {"a": 4.994, "c": 9.285}, "sites": [["Mn", "2a", 0, 0, 0], ["Au", "2a", 0, 0, 0.3311], ["Pa", "2a", 0, 0, 0.6675], ["O", "4c", 0.1713, 0.1713, 0.8529], ["O", "4c", 0.179, 0.179, 0.1616], ["O", "4c", 0.2078, 0.2078, 0.4965]], "relaxed_in": "r²SCAN+U (U = 1.7 eV on Mn)", "starting_structure": "a calculated one from the Alexandria database"}, "ground_state": {"method": "r²SCAN+U", "program": "dft", "energy_above_hull_meV_per_atom": 199, "band_gap_eV": 0.22, "band_gap_with_spin_orbit_eV": 0.15, "magnetic_order": "antiferromagnetic"}, "notes_on_the_results": {"notes": ["The remaining notes are on the crystal's structure and ground state.", "Against the structure on which the magnetic orders were first compared, the lowest one's relaxation shifts atoms by up to 0.10 Å."]}, "run_times": {"this_property": ["HSE06 single point with band energies, 7 runs (36 atoms, 3×3×3 k-mesh, spin-polarised): from 4.7 min (bands at 5 k-points) to 9.3 min (bands at 15 k-points) on 32 vCPUs, summing to 45 min."]}}